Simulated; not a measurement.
{"formula": "Y10IrAl3", "space_group": "P6_3/mmc", "property": "vacancy", "of": {"defect": "Y vacancy", "site": ["Y", "2a", 0, 0, 0], "charge": 0}, "method": {"name": "r²SCAN supercell, relaxed in a fixed cell", "program": "dft", "known_error": "In 25 pure metals the vacancy's energy was 0.3 eV from the measured one on average and up to 1.1 eV off; no alloy or metallic compound was checked, and of magnetic compounds only two oxides, whose O vacancies were 0.3 and 0.9 eV too high."}, "notes": ["It is in a supercell of 56 atoms that repeats every 9.6 Å.", "An element's sites are numbered in the order in which the structure lists them.", "The values leave out spin–orbit coupling."], "caution": "Some of these results are doubtful; see the notes after them.", "values": {"formation_energy_with_its_atom_put_in_its_element_eV": 1.21, "the_same_with_no_atom_moved_eV": 1.46, "element_as": "hcp Y (space group P6_3/mmc, ferromagnetic in r²SCAN, unlike the real metal; the moments lower that metal by about 40 meV per Y atom)", "change_of_net_moment_muB": 0.0}, "structure": {"cell": {"a": 9.643, "c": 9.621}, "sites": [["Y", "2a", 0, 0, 0], ["Y", "6h", 0.541, 0.082, 0.25], ["Y", "12k", 0.2074, 0.4148, 0.0597], ["Ir", "2c", "1/3", "2/3", 0.25], ["Al", "6h", 0.8871, 0.7742, 0.25]], "relaxed_in": "r²SCAN", "starting_structure": "a calculated one from the Materials Cloud three-dimensional crystals database, as copied in the data set Massive Atomic Diversity"}, "ground_state": {"method": "r²SCAN", "program": "dft", "energy_above_hull_meV_per_atom": 8, "magnetic_order": "none"}, "notes_on_the_results": {"notes": ["Of the sites that DFT relaxed, the cheapest is Y1.", "Relaxing moves the nearest atoms: 6 Al by 0.08 Å inwards; 6 Y by 0.07 Å inwards.", "A learned potential (PET-OMat) gave DFT its first guesses, and found no other low minimum by pushing the atoms around this vacancy. Also relaxed: Y2, 0.75 eV higher (its largest move is Ir's 0.14 Å). That comparison is only on the relaxation's coarser k-points. A further site was relaxed only with that potential, which puts Y3 higher, though it can misrank them.", "The crystal lies above a mixture that has elemental Y, so Y's chemical potential in it may be above the element's, which would raise the energy by as much."]}, "run_times": {"this_property": ["The learned potential PET-OMat, relaxations of a supercell with a vacancy (55 atoms, 3 defect positions): 35 s on 16 vCPUs (AMD EPYC).", "r²SCAN relaxation in a fixed cell, 3 runs (18 k-points, 4 steps): from 27 s to 51 s (both of those: 55 atoms) on 16 vCPUs (AMD EPYC), summing to 1.8 min.", "r²SCAN single point, 8 runs: from 19 s (55 atoms, 18 k-points) to 3.2 min (55 atoms, 18 k-points, spin-polarised) on 16 vCPUs (AMD EPYC), summing to 11 min.", "r²SCAN single point (28 atoms, 36 k-points): 29 s on 4 vCPUs (AMD EPYC).", "Together these used 3.5 vCPU-hours.", "Its runs, timed or not, include those on the perfect crystal, but not any shared ones behind its element's energy."]}}